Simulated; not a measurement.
{"formula": "GaCl3", "space_group": "C2/m", "property": "relaxed structure and ground state", "method": {"name": "PBE", "program": "VASP 6.6.1", "in_general": "The crystal is relaxed with density functional theory in VASP, a plane-wave PAW code, using PBE, a GGA functional, with spin. DFT starts from a learned potential's guess (PET-MAD or PET-OMat) where that lies near the starting structure, and from the starting structure too where the guess goes far. A few collinear magnetic orders are tried wherever a moment survives, and the relaxation keeps the starting symmetry unless such an order lowers it. All this is at 0 K, for perfectly ordered crystals, without zero-point energy, spin–orbit coupling, a Hubbard U or long-range dispersion forces. VASP gives the energies, forces and stresses, and our own optimiser moves the atoms and the cell, with the stress corrected for the finite cutoff."}, "caution": "Some of these results are doubtful; see the notes after them.", "structure": {"cell": {"a": 12.916, "b": 7.708, "c": 7.612, "beta": 127.39}, "sites": [["Ga", "4i", 0.1536, 0, 0.2218], ["Cl", "4g", 0, 0.2154, 0], ["Cl", "4i", 0.1931, 0, 0.5385], ["Cl", "4i", 0.3046, 0, 0.186]], "relaxed_in": "PBE", "starting_structure": "a measured one from the Crystallography Open Database", "before_relaxation": {"space_group": "C2/m", "cell": {"a": 11.948, "b": 6.855, "c": 7.05, "beta": 125.69}, "sites": [["Ga", "4i", 0.1587, 0, 0.23], ["Cl", "4g", 0, 0.2369, 0], ["Cl", "4i", 0.1924, 0, 0.5591], ["Cl", "4i", 0.3213, 0, 0.1953]]}}, "values": {"volume_Å3_per_atom": 37.63, "density_g_per_cm3": 1.94, "formation_energy_eV_per_atom": -1.146, "band_gap_eV": 4.19, "least_direct_gap_eV": 4.19, "magnetic_order": "none"}, "measured": ["Measured at an unlisted temperature: a = 11.948 Å, b = 6.855 Å, c = 7.050 Å and β = 125.69° (Zeitschrift für Kristallographie 219, 88, 2004; COD 8103997). The relaxed volume is 28.4% larger. In the measured cell, the relaxed fractional coordinates put every atom within 0.17 Å of its measured place."], "notes_on_the_results": {"notes": ["Relaxed GaCl₃: space group C2/m, 8 atoms in the primitive cell, 37.63 Å³ per atom, 1.94 g/cm³", "Neighbours: Ga has 4 Cl (1 at 2.13, 1 at 2.14 and 2 at 2.34 Å) [GaCl₄ tetrahedron, angles 90 to 122°]. Cl1 has 2 Ga at 2.34 Å (90° apart). Cl2 has 1 Ga at 2.14 Å. Cl3 has 1 Ga at 2.13 Å. The shortest Ga–Ga distance is 3.30 Å.", "The strongest bonds, judged by their lengths, form separate Ga₂Cl₆ groups, and the shortest contact between those is Cl–Cl at 3.99 Å.", "Formation energy: −1.146 eV per atom, from α-Ga (space group Cmce) and Cl₂ molecules.", "Magnetism: no moments survive from a start with parallel spins.", "Band gap (PBE): 4.19 eV, direct, at Γ. The valence bands are as high at a point near k = (0, 0.4, 0), to within 0.01 eV. Here k is in the reciprocal axes of the conventional cell."], "on_the_method": {"caveats": ["Its layers, chains or molecules are all but unbound in this functional, so its volume probably depends on where the relaxation stopped."]}}, "run_times": {"this_calculation": ["VASP, PBE single point (8 atoms, 3×3×3 k-mesh, spin-polarised, light settings): 37 s on 16 vCPUs (AMD EPYC).", "The learned potential PET-OMat, finite-difference Hessian to precondition DFT's relaxation, 3 runs (8 atoms): 11 to 12 s each on 4 vCPUs (AMD EPYC), summing to 35 s.", "VASP, PBE relaxation, 3 runs (8 atoms): from 59 s (16 k-points, 3 steps) to 1.9 min (4×4×4 k-mesh, 3 steps) on 16 vCPUs (AMD EPYC), summing to 4.7 min.", "VASP, PBE single point with band energies (8 atoms, 3×3×3 k-mesh, bands at 91 k-points): 68 s on 16 vCPUs (Intel Xeon).", "Together these used 1.8 vCPU-hours."]}}